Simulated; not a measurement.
{"formula": "YRuO4", "space_group": "P2_1/c", "property": "lattice thermal conductivity", "of": {"temperature_K": 300}, "method": {"name": "harmonic phonons by finite displacements in r²SCAN", "program": "Our DFT code for the forces and phonopy 4.13 for the interpolation, with our own scripts for the force constants and sums", "known_error": "In our tests of r²SCAN, 11 of 136 crystals with a measured structure had an imaginary mode, and in 7 crystals whose lowest mode was at 20i to 73i cm⁻¹, VASP's lay within 9 cm⁻¹ of it."}, "notes": ["Wavevectors q are in the reciprocal axes of the conventional cell.", "The remaining notes are on the crystal's structure and ground state.", "r²SCAN can choose the wrong magnetic order, or give one to a crystal that really has none."], "caution": "The crystal's structure or ground state is in some doubt; see the notes after the results.", "structure": {"cell": {"a": 7.444, "b": 5.297, "c": 7.377, "beta": 99.27}, "sites": [["Y", "4e", 0.1546, 0.218, 0.3945], ["Ru", "4e", 0.3365, 0.7286, 0.1975], ["O", "4e", 0.1113, 0.5184, 0.1746], ["O", "4e", 0.1833, 0.0046, 0.1221], ["O", "4e", 0.3309, 0.6351, 0.9436], ["O", "4e", 0.4373, 0.0997, 0.8017]], "relaxed_in": "r²SCAN", "starting_structure": "a calculated one from the Alexandria database"}, "values": {"conductivity_W_per_m_K": null}, "ground_state": {"method": "r²SCAN", "program": "our DFT code", "energy_above_hull_meV_per_atom": 0, "magnetic_order": "antiferromagnetic"}, "notes_on_the_results": {"notes": ["No conductivity was calculated, since the Boltzmann equation needs every phonon to be real.", "There are imaginary modes at 1 of the 8 wavevectors that were calculated. The lowest calculated mode is 20i cm⁻¹ at q = (1/2, 0, 0). It has 39% of its kinetic energy on Y, 37% on Ru and 24% on O, and moves the atoms mostly along b. O moves furthest. So the crystal would probably distort at 0 K, unless zero-point motion prevents it. Heat can make such a structure stable, which harmonic phonons can't show.", "The remaining notes are on the crystal's structure and ground state.", "Without a U, the gap in r²SCAN of a compound with moments on an open d shell can be several times too narrow.", "The ground state leaves out spin–orbit coupling, which is strong on Ru, and can change or remove the moments, and with them the order and any gap."]}, "run_times": {"this_property": ["Our DFT code, r²SCAN single point, 163 runs (spin-polarised): from 71 s (48 atoms, 96 k-points) to 5.1 min (96 atoms, 48 k-points) on 16 vCPUs (AMD EPYC), summing to 8.5 h.", "Our DFT code, PBEsol+U single point, 2 runs (48 atoms, spin-polarised): 16 s (18 k-points) and 56 s (64 k-points) on 16 vCPUs (AMD EPYC).", "Our DFT code, PBEsol+U relaxation (48 atoms, 36 k-points, spin-polarised, 6 steps): 49 s on 16 vCPUs (AMD EPYC).", "Our DFT code, PBEsol+U single point with band energies, 2 runs (48 atoms, 64 k-points, spin-polarised): 35 s (bands at 20 k-points) and 1.8 min (bands at 100 k-points) on 16 vCPUs (AMD EPYC).", "Our DFT code, PBEsol+U DFPT permittivity and Born charges with their ground state (48 atoms, 48 k-points, 192-point k-mesh for the field's response in a reduced basis, spin-polarised): 25 min on 32 vCPUs (AMD EPYC).", "phonopy, phonon spectrum and thermal properties from given force constants (24 atoms): 21 s on 4 vCPUs (Intel Xeon).", "phonopy, phonon density of states from given force constants (24 atoms): 6 s on 4 vCPUs (Intel Xeon).", "Together these used 151 vCPU-hours."]}}